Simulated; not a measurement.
{"formula": "Ni9AlB8", "space_group": "Cmcm", "property": "relaxed structure and formation energy", "method": {"name": "r²SCAN", "program": "dft", "known_error": "On alloys and other crystals with few anions or none in our tests, it missed measured formation enthalpies by 0.05 eV per atom and volumes by 1.5% on average. Its competing phases and elements may have used one too. Put on one zero, their energies agreed within 0.13 meV per atom in nine of ten, but about one magnetic run in fifty ended in another state."}, "notes": ["A learned potential took the relaxation's first steps, and DFT finished it. No distortion of lower symmetry was looked for, except any that an order of spins or orbitals brings, so the crystal may be unstable against one.", "The hull is built from a list of measured and predicted phases of these elements, in the same method. Most of those were relaxed by a learned potential and then loosely by DFT, which in a few left the potential's cell as it was.", "In our tests the cohesive energies of 22 transition metals missed by 0.4 eV per atom on average, and a compound carries its elements' errors in proportion.", "The states at the Fermi level are averaged over about 0.1 eV.", "A label such as Ni1 counts that element's sites, in the structure's order.", "The formation energy is relative to ferromagnetic fcc Ni, fcc Al and α-rhombohedral B.", "Our list of phases has no other structure of this formula, so none was compared."], "structure": {"cell": {"a": 7.082, "b": 8.021, "c": 10.686}, "sites": [["Ni", "4a", 0, 0, 0], ["Ni", "8f", 0, 0.2902, 0.0802], ["Ni", "8g", 0.2222, 0.8284, 0.25], ["Ni", "16h", 0.1916, 0.4302, 0.6148], ["Al", "4c", 0, 0.0887, 0.25], ["B", "4c", 0, 0.4309, 0.25], ["B", "4c", 0, 0.647, 0.25], ["B", "8f", 0, 0.2192, 0.6199], ["B", "16h", 0.2123, 0.1701, 0.5514]], "relaxed_in": "r²SCAN", "before_relaxation": {"source": "a calculated one from the Materials Project", "space_group": "Cmcm", "cell": {"a": 7.121, "b": 8.111, "c": 10.741}, "sites": [["Ni", "4a", 0, 0, 0], ["Ni", "8f", 0, 0.2873, 0.081], ["Ni", "8g", 0.2238, 0.8257, 0.25], ["Ni", "16h", 0.1909, 0.4321, 0.6143], ["Al", "4c", 0, 0.0823, 0.25], ["B", "4c", 0, 0.4301, 0.25], ["B", "4c", 0, 0.6451, 0.25], ["B", "8f", 0, 0.2202, 0.6203], ["B", "16h", 0.212, 0.171, 0.5514]]}}, "values": {"formation_energy_eV_per_atom": -0.277, "energy_above_hull_meV_per_atom": 21, "cohesive_energy_eV_per_atom": 5.55, "band_gap_eV": 0.0, "states_at_fermi_level_per_eV_per_atom": 0.46, "unenhanced_sommerfeld_coefficient_mJ_per_K2_per_mol_of_atoms": 1.09, "density_g_per_cm3": 7.02, "volume_Å3_per_atom": 8.43, "magnetic_order": "none", "dimensions_of_bonding": 3, "is_polar": false, "nearest_neighbours_Å": {"B–B": 1.72, "Ni–B": 2.06, "Ni–Al": 2.43}, "neighbours": {"Ni1 and Ni3": "6 B at 2.10 to 2.18 Å, 6 Ni at 2.48 to 2.69 Å and 2 Al at 2.61 to 2.76 Å", "Ni2 and Ni4": "6 B at 2.06 to 2.27 Å, 1 Al at 2.43 to 2.62 Å and 7 Ni at 2.48 to 2.73 Å", "Al": "12 Ni at 2.43 to 2.76 Å and 3 B (1 at 2.74 and 2 at 2.83 Å) [4 more B at 3.33 Å]", "B1": "1 B at 1.73 Å, 8 Ni (2 at 2.13, 2 at 2.14 and 4 at 2.27 Å) and 1 Al at 2.74 Å", "B2": "3 B (1 at 1.73 and 2 at 1.76 Å) and 6 Ni (4 at 2.08 and 2 at 2.14 Å)", "B3": "3 B (2 at 1.72 and 1 at 1.76 Å), 6 Ni at 2.13 to 2.21 Å and 1 Al at 2.83 Å", "B4": "2 B at 1.72 and 1.77 Å (111° apart) and 7 Ni at 2.06 to 2.27 Å"}, "lowest_mixture_of_other_formulas": [{"formula": "Ni12AlB8", "space_group": "Cmce", "share_of_atoms": 0.849, "formation_energy_eV_per_atom": -0.328, "structure_is_from": "the Materials Project"}, {"formula": "B", "share_of_atoms": 0.121}, {"formula": "NiAl", "space_group": "Pm-3m", "share_of_atoms": 0.03, "formation_energy_eV_per_atom": -0.676, "structure_is_from": "the Materials Project"}], "energy_above_that_mixture_meV_per_atom": 21}, "notes_on_the_results": {"notes": ["The relaxed crystal is itself among the listed phases, one from the Materials Project, and the Materials Project or the COD lists a sample in its space group.", "No lower state came from starting with parallel or opposed spins."]}, "run_times": {"relaxation_and_ground_state": ["The learned potential PET-OMat, first guess at the structure, which DFT may not use (36 atoms): 16 s on 4 vCPUs (AMD EPYC).", "r²SCAN single point, 15 runs: from 9 s (36 atoms, 100 k-points, light settings) to 73 s (36 atoms, 100 k-points, spin-polarised, light settings) on 16 vCPUs (AMD EPYC), summing to 7.5 min.", "r²SCAN relaxation (36 atoms, 144 k-points, 7 steps): 34 s on 16 vCPUs (AMD EPYC).", "r²SCAN single point with band energies (36 atoms, 144 k-points, bands at 145 k-points): 34 s on 16 vCPUs (AMD EPYC).", "Together these used 2.3 vCPU-hours."]}}